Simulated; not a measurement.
{"title": "Dissociative adsorption, on bare Re(0001): ZnEt₂ dissociates at its bond to Et", "sort": "dissociative adsorption", "process": "Steps of this sort occur in chemical vapour and atomic layer deposition. These molecules and this surface are one of many combinations that were calculated for comparison, and need not be a working process.", "equation": "ZnEt₂ → ZnEt* + Et*", "notation": "A star marks what is bound to the surface. Et is ethyl.", "surface": "bare Re(0001)", "molecules": ["ZnEt₂, diethylzinc (DEZ)"], "series": [{"series": "on several surfaces: ZnEt₂ dissociates at its bond to Et", "what_changes": "the surface", "here": "bare Re(0001)"}], "method": {"slab": "The slab was cut from the bulk crystal, with 4 atomic layers. The lowest 2 are held at the bulk's places. The cell has r²SCAN+rVV10's own lattice constants. For this record DFT relaxed all but the 32 held atoms of the slab's 64 (Re₆₄), in a periodic cell of 11.01 by 11.01 Å at 120° (1.05 nm²) that is 25 Å high.", "dft": "Plane-wave PAW DFT in our DFT code, with a cutoff of 510 eV (around which the plane waves fade out), a 3×3 mesh of k-points centred on Γ, Gaussian smearing of 0.2 eV and a dipole correction. Each gas is one molecule in a box, at the same cutoff. Structures were converged on r²SCAN+rVV10's own forces, to 0.03 eV/Å unless a doubt says otherwise, by our optimiser, in which a learned potential only chooses the next point. Each energy is then a single point with a search for lower electronic states, magnetic ones included. The values in rev-vdW-DF2 and RPBE are such single points on r²SCAN+rVV10's structures, and not those methods' own minima or saddles. RPBE has no dispersion term, so can put a state that dispersion binds, as it does a large adsorbed molecule, far too high.", "search": "Paths were searched with the potential PET-MAD (PET-MAD-S 1.6, learned from r²SCAN without spin), with D3(BJ) added. From 4 choices of reacting atoms it relaxed 160 poses with the bonds half made, tried to climb from 32 of them to saddles, and drove the bonds from 20 other starts, and found 6 paths, repeats included. The choices were of these sorts: over one Re atom; with the molecule's Zn brought to a Re atom bonded to nine Re, and its C to a Re atom bonded to nine Re. A second learned potential made 109 further searches for saddles and relaxed 200 poses of the adsorbed gas. One of the lowest paths was then tried in DFT. A lower path, or another reaction altogether, may exist. Any barrier between the gas and the path's start wasn't searched for in DFT.", "zero_point_terms": "They are harmonic, from the vibrations of 16 atoms at and around the reacting bonds, with all the others held. Each is for r²SCAN+rVV10's own states, and needn't suit a method whose value is between others."}, "known_errors": ["This sort of step missed our check against measurements. Against 10 barriers from the gas to the dissociation of H₂, CH₄ and NH₃ on elemental metals, derived from experiments, r²SCAN+rVV10 was off by 0.34 eV on average (55% of their mean size), and too low in 9. Of 24 differences over 0.3 eV between those cases, r²SCAN+rVV10 had the right sign in 24, and was off by 0.26 eV (35%) on average. Most of the references are for a rigid face, where ours relaxes. That of H₂ on Ru is on the way in from the gas, where ours is a later saddle. No precursor was checked.", "In 97 random steps of this kind, searched with one potential, a second search with twice the tries found a path more than 0.1 eV lower, or one with no barrier, in 16, where barriers averaged 0.9 eV. Three slower ones hadn't ended, and neither search can find a mechanism that wasn't among its routes.", "On our structures, mostly of non-metals, VASP's single points repeated 133 of r²SCAN+rVV10's barriers to 0.008 eV on average (1% of their mean size), and 159 reaction energies to 0.012 eV (1%). A finer k-mesh moved such values by under 0.01 eV on average (under 1%), and by 0.17 eV at most.", "Energies are electronic ones, extrapolated to no smearing, with no zero-point, thermal or entropy terms and no spin–orbit coupling. They hold for this slab and coverage, and the slab's size wasn't varied for this case."], "reacting_bonds": {"site_and_mechanism": "over one Re atom", "bonds_to_break": ["Zn65–C67"], "pairs_that_the_search_drew_together": ["Zn65–Re53", "C67–Re53"]}, "outcome": "No barrier was found along this path. DFT followed it downhill to the reacted state. It starts 0.58 eV below the reactants apart, with the gas's nearest atom 3.5 Å from one of the surface's.", "values": [{"quantity": "barrier from the path's start to its end", "definition": "No saddle was found, in r²SCAN+rVV10. The other methods didn't test that.", "eV": {"r²SCAN+rVV10": 0.0}}, {"quantity": "reaction energy", "definition": "The energy of the path's end less that of the reactants apart. It's negative where the step releases energy. The product is the minimum in which this path ends, and may not be the lowest.", "eV": {"r²SCAN+rVV10": -2.48, "rev-vdW-DF2": -2.08, "RPBE": -0.81}, "agreement": "The slab's 2 methods with dispersion agree on the sign, and span 0.40 eV, or 16% of r²SCAN+rVV10's value. RPBE, without dispersion, has the same sign as r²SCAN+rVV10.", "zero_point_term_to_add_eV": {"r²SCAN+rVV10": -0.04}}, {"quantity": "reaction energy to the lowest product found", "definition": "The same equation's energy, to the lowest product of a separate search over sites and conformers, which a learned potential proposed and DFT relaxed. No path to that product was calculated. This case's series take this value. Its route or site, before it relaxed: with the molecule's Zn brought to a Re atom bonded to nine Re, and its C to a Re atom bonded to nine Re. In it Zn65 is bonded to C74, Re52, Re51 and Re56; C67 is bonded to H71, H72, C66, Re61, Re49 and Re50.", "eV": {"r²SCAN+rVV10": -2.94, "rev-vdW-DF2": -2.46, "RPBE": -1.08}, "agreement": "The slab's 2 methods with dispersion agree on the sign, and span 0.48 eV, or 16% of r²SCAN+rVV10's value. RPBE, without dispersion, has the same sign as r²SCAN+rVV10."}], "states": {"about": "All of these are r²SCAN+rVV10's, unless a key names another method. An atom's number is its place in the cell, and a bonded neighbour is any atom within about 1.3 times the sum of the covalent radii, which at a saddle can be a mere contact. Energies count from the surface before the step, with any arriving gas far away. Where a molecule has no bound empty level, its LUMO is a state of its box. A d band's centre is taken from 10 eV below the Fermi level to 5 eV above. The dipole is the whole cell's, and is positive where its positive end is on top.", "in_order": [{"state": "the surface before the step", "is": "a minimum", "bonded_neighbours_Å": {"Re53": "9 Re at 2.62 to 2.75"}, "bader_charges_e": {"Re53": -0.08}, "work_function_eV": 5.12, "d_band_centres_from_the_fermi_level_eV": {"Re53": -0.62}, "dipole_e_Å": 0.11}, {"state": "the arriving gas", "is": "a molecule of ZnC₄H₁₀", "lengths_Å": {"Zn65–C67": 1.93}, "bonded_neighbours_Å": {"Zn65": "C67 1.93, C74 1.93", "C67": "H72 1.10, H71 1.10, C66 1.53, Zn65 1.93"}, "bader_charges_e": {"Zn65": 0.78, "C67": -0.31}, "homo_lumo_gap_eV": {"r²SCAN+rVV10": 5.15}}, {"state": "the path's start", "is": "no minimum, but the point from which DFT's free relaxation began, as the potential's search placed it", "energy_eV": -0.58, "lengths_Å": {"Zn65–C67": 1.94, "Zn65–Re53": 3.88, "C67–Re53": 3.92}}, {"state": "the path's end", "is": "a minimum", "energy_eV": -2.48, "lengths_Å": {"Zn65–C67": 3.18, "Zn65–Re53": 2.78, "C67–Re53": 2.26}, "bonded_neighbours_Å": {"Re53": "C67 2.26, 9 Re at 2.70 to 2.79, Zn65 2.78", "Zn65": "C74 1.95, Re58 2.68, Re57 2.70, Re53 2.78", "C67": "H72 1.10, H71 1.15, C66 1.53, Re53 2.26, Re52 2.41"}, "bader_charges_e": {"Re53": 0.08, "Zn65": 0.46, "C67": -0.34, "sum over the atoms from the gas": -0.27}, "work_function_eV": 4.56, "dipole_e_Å": 0.43, "other_bonds_since_the_reactants": "Re52–C67, Re52–H71, Re57–Zn65 and Re58–Zn65 formed"}]}, "structures": {"about": "Positions in Å of the reacting groups and the atoms that hold them, with the vacuum along +z. The slab is periodic in its plane, so two bonded atoms may be printed a cell apart. The minima and saddles are r²SCAN+rVV10's.", "the path's start": "Re52 2.75 -1.59 12.61; Re53 4.13 0.79 12.62; Re57 6.88 0.79 12.62; Re58 5.50 3.18 12.62; Zn65 4.93 1.45 16.37; C66 3.60 -0.63 17.85; C67 3.88 -0.19 16.41; H68 3.01 -1.55 17.90; H69 4.52 -0.81 18.41; H70 3.04 0.13 18.41; H71 2.94 -0.04 15.86; H72 4.42 -0.98 15.87; C73 6.25 3.20 18.24; C74 5.97 3.04 16.74; H75 6.84 4.10 18.45; H76 5.33 3.28 18.82; H77 6.81 2.36 18.65; H78 5.44 3.92 16.36; H79 6.92 3.00 16.18", "the path's end": "Re52 2.76 -1.58 12.65; Re53 4.09 0.77 12.79; Re57 6.88 0.77 12.62; Re58 5.49 3.18 12.62; Zn65 5.69 1.71 14.85; C66 2.05 0.56 15.33; C67 3.16 -0.20 14.60; H68 1.68 -0.01 16.19; H69 2.41 1.53 15.67; H70 1.13 0.75 14.74; H71 2.84 -1.31 14.62; H72 4.03 -0.29 15.27; C73 4.68 1.83 17.63; C74 5.95 1.73 16.79; H75 4.90 1.89 18.70; H76 4.09 2.71 17.38; H77 4.03 0.96 17.50; H78 6.61 2.57 16.99; H79 6.51 0.82 17.04"}, "run_times": ["search for the step's paths with the learned potential PET-MAD and D3(BJ) (79 atoms): 2,324 s on 16 vCPUs (AMD EPYC).", "first guesses at the step's saddles with the learned potential PET-MAD and D3(BJ) (79 atoms): 321 s on 16 vCPUs (AMD EPYC).", "searches for saddles and their ends with a learned potential, and not DFT, 2 runs (79 atoms): 30 to 204 s each on one shared H100.", "relaxations with a learned potential, and not DFT, 2 runs (79 atoms): 37 to 61 s each on one shared H100.", "checks of the proposed structures with the learned potential PET-MAD and D3(BJ), 2 runs (79 atoms): 14 to 54 s each on 8 vCPUs (AMD EPYC, Intel Xeon).", "r²SCAN+rVV10 relaxation in our DFT code, with the learned potential PET-MAD choosing the steps, 7 runs (64 to 79 atoms): 89 to 728 s each on 16 vCPUs (AMD EPYC).", "r²SCAN+rVV10 single point in our DFT code, with a search for lower electronic states, 9 runs (64 to 79 atoms): 515 to 1,167 s each on 16 vCPUs (AMD EPYC, Intel Xeon).", "r²SCAN+rVV10 relaxation of a molecule in our DFT code, with the learned potential PET-MAD choosing the steps (15 atoms): 26 s on 8 vCPUs (AMD EPYC).", "r²SCAN+rVV10 single point of a molecule in our DFT code, with a search for lower electronic states (15 atoms): 30 s on 8 vCPUs (AMD EPYC).", "r²SCAN+rVV10 search for saddles and their ends in our DFT code, with the learned potential PET-MAD choosing the steps (79 atoms): 1,073 s on 16 vCPUs (AMD EPYC).", "search for the lowest product with the learned potential PET-MAD and D3(BJ) (79 atoms): 500 s on 16 vCPUs (AMD EPYC).", "rev-vdW-DF2 single point in our DFT code, with a search for lower electronic states, 3 runs (64 to 79 atoms): 317 to 519 s each on 16 vCPUs (AMD EPYC, AMD EPYC 9755, Intel Xeon).", "RPBE single point in our DFT code, with a search for lower electronic states, 3 runs (64 to 79 atoms): 445 to 886 s each on 16 vCPUs (AMD EPYC 9755, Intel Xeon).", "rev-vdW-DF2 single point of a molecule in our DFT code, with a search for lower electronic states (15 atoms): 25 s on 8 vCPUs (Intel Xeon).", "RPBE single point of a molecule in our DFT code, with a search for lower electronic states (15 atoms): 13 s on 8 vCPUs (Intel Xeon).", "r²SCAN+rVV10 force constants by finite differences in our DFT code, 2 runs (64 to 79 atoms): 279 to 6,111 s each on 16 vCPUs (AMD EPYC 9755, Intel Xeon 6975P-C).", "r²SCAN+rVV10 force constants by finite differences in our DFT code (15 atoms): 472 s on 8 vCPUs (Intel Xeon)."]}